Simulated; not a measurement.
{"formula": "ZrCl4", "space_group": "Pca2_1", "property": "relaxed structure and formation energy", "method": {"name": "r²SCAN+rVV10", "program": "dft", "known_error": "On crystals of molecules or chains in our tests, it missed measured formation enthalpies by 0.07 eV per atom and volumes by 3% on average. Its competing phases and elements may have used any of our builds. Put on one zero, their energies agreed within 0.13 meV per atom in nine of ten, but about one magnetic run in fifty ended in another state."}, "notes": ["A learned potential took the relaxation's first steps, and DFT finished it. No distortion of lower symmetry was looked for, except any that an order of spins or orbitals brings, so the crystal may be unstable against one.", "The hull is built from a list of measured and predicted phases of these elements, in the same method. Most of those were relaxed by a learned potential and then loosely by DFT, which in a few left the potential's cell as it was.", "In our tests the cohesive energies of 22 transition metals missed by 0.4 eV per atom on average, and a compound carries its elements' errors in proportion.", "A label such as Cl1 counts that element's sites, in the structure's order.", "The gap of a halide in r²SCAN+rVV10 is typically 25 to 35% too narrow, by our tests."], "structure": {"cell": {"a": 6.217, "b": 7.328, "c": 11.905}, "sites": [["Zr", "4a", 0.0782, 0.1671, 0], ["Cl", "4a", 0.0751, 0.6332, 0.3711], ["Cl", "4a", 0.0915, 0.111, 0.3852], ["Cl", "4a", 0.226, 0.3711, 0.128], ["Cl", "4a", 0.2494, 0.8918, 0.6164]], "relaxed_in": "r²SCAN+rVV10", "before_relaxation": {"source": "a calculated one from the Open Quantum Materials Database", "space_group": "Pca2_1", "cell": {"a": 6.284, "b": 7.429, "c": 12.111}, "sites": [["Zr", "4a", 0.0774, 0.1662, 0], ["Cl", "4a", 0.0714, 0.6358, 0.3716], ["Cl", "4a", 0.094, 0.1096, 0.3871], ["Cl", "4a", 0.2208, 0.3688, 0.1273], ["Cl", "4a", 0.2484, 0.8933, 0.6147]]}}, "values": {"formation_energy_eV_per_atom": -2.161, "energy_above_hull_meV_per_atom": 0, "cohesive_energy_eV_per_atom": 4.41, "band_gap_eV": 3.98, "gap_is_direct": true, "least_direct_gap_eV": 3.98, "density_g_per_cm3": 2.85, "volume_Å3_per_atom": 27.12, "magnetic_order": "none", "dimensions_of_bonding": 1, "is_polar": true, "nearest_neighbours_Å": {"Zr–Cl": 2.32}, "neighbours": {"Zr": "6 Cl (2 at 2.32, 2 at 2.50 and 2 at 2.67 Å) [ZrCl₆ octahedron, uneven bonds, angles 80 to 101°]", "Cl1": "1 Zr at 2.32 Å", "Cl2": "2 Zr at 2.50 and 2.67 Å (100° apart)", "Cl3": "1 Zr at 2.32 Å", "Cl4": "2 Zr at 2.50 and 2.67 Å (100° apart)"}, "shortest_distances_of_other_pairs_Å": {"Zr–Zr": 3.96}, "lowest_mixture_of_other_formulas": [{"formula": "ZrCl3", "space_group": "P-1", "share_of_atoms": 0.8, "formation_energy_eV_per_atom": -2.112, "structure_is_from": "the Materials Project"}, {"formula": "Cl2", "space_group": "Cmce", "share_of_atoms": 0.2, "formation_energy_eV_per_atom": -0.207, "structure_is_from": "the Materials Project"}], "energy_above_that_mixture_meV_per_atom": -430}, "measured": ["Measured on ZrCl4 (P2/c): cohesive energy 4.28 eV per atom (heats of formation).", "Measured on ZrCl4 (monoclinic, P2/c): density 2.803 g/cm³ (288 K).", "Measured on ZrCl4 (phase not stated): density 2.8 g/cm³ (monoclinic).", "Measured on ZrCl4 (P2/c): formation enthalpy -231.9 kcal/mol (298 K).", "Measured on ZrCl4 (P2/c): formation enthalpy -980.5 kJ/mol, or -2.032 eV/atom (single crystal, 298 K).", "Measured on ZrCl4 (P2/c): formation enthalpy -981 kJ/mol (298 K).", "Measured on ZrCl4 (P2/c): volume 27.82 Å³/atom (diffraction)."], "notes_on_the_results": {"notes": ["Through its 6 Cl, Zr shares edges with 2 Zr.", "The strongest bonds, judged by their lengths, form chains, and the shortest contact between those is Cl–Cl at 3.60 Å.", "The formation energy is relative to ω-Zr (lower in r²SCAN+rVV10 than its usual form) and Cl₂ molecules.", "Another structure of this formula, a measured one (COD 1537550) in space group P2/c, is level with the crystal, and has nearly the same volume.", "No moments survive from a start with parallel spins.", "The band gap is direct, at a point near k = (0.44, 0, 0). Here k is in the reciprocal axes of the conventional cell."]}, "run_times": {"relaxation_and_ground_state": ["r²SCAN+rVV10 single point (20 atoms, 18 k-points, spin-polarised): 33 s on 4 vCPUs (AMD EPYC).", "r²SCAN+rVV10 relaxation, 2 runs (20 atoms): 15 s (90 k-points, 2 steps) and 18 s (18 k-points, 8 steps) on 16 vCPUs (AMD EPYC).", "r²SCAN+rVV10 single point with band energies, 2 runs (20 atoms, 18 k-points): 12 s (bands at 21 k-points) and 20 s (bands at 60 k-points) on 16 vCPUs (AMD EPYC).", "r²SCAN+rVV10 single point with band energies (20 atoms, 18 k-points, bands at 8 k-points): 21 s on 4 vCPUs (AMD EPYC).", "Together these used 21 vCPU-minutes."]}}